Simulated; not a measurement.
{"fragment": "SiClI2", "formula": "SiClI2", "face": "CsCl-type RuSi(110)", "about": "Part of a network of reactions for the thermal atomic layer deposition of RuSi on itself. The slab was cut from the crystal at rev-vdW-DF2's lattice (a = 2.931 Å), and is 6.3 Å thick, with its lowest 50% of atoms held and Ru and Si outermost. In rev-vdW-DF2 it had the lowest surface energy of 8 endings of 5 low-index faces that aren't polar, each in its smallest cell, at chemical potentials midway between those of the film's equilibria with its two neighbouring solids. In rev-vdW-DF2's tests of this slab with Cl, CO and an adatom, a finer k-mesh than the energies' moved an energy of adsorption by up to 0.03 eV (1.5%), a wider cell (where the site was the same) by 0.02 eV (1.1%), and more held layers by 0.04 eV (2.2%), where the percentages are of those energies' mean size. The film is taken to be this form of the crystal, though it may grow in another, or be amorphous.", "method": "Plane-wave PAW DFT. rev-vdW-DF2 made the structures and vibrations, from starts that learned potentials proposed, and r²SCAN+rVV10, optB88-vdW and RPBE are single points on those structures. optB88-vdW is close kin to rev-vdW-DF2, so their agreement shows little, and RPBE has no dispersion, so it binds large fragments too weakly. A star marks what is adsorbed. Each fragment is alone in its cell on a clean face, where a film that grows is crowded and rough. Energies are electronic, with no zero-point energy unless they say so. The slab is Ru32Si32, with its lowest 32 atoms held, in a cell of 0.97 nm² by 22.5 Å, with a dipole correction. Its k-mesh is 2×2 shifted for structures and 3×3 for energies, which are extrapolated from a Gaussian smearing of 0.2 eV. Each energy had a search for lower electronic states. rev-vdW-DF2's also tested for a magnet, and the other methods have spin only where it found one. Free molecules and solids were relaxed in rev-vdW-DF2 too, in cells and meshes of their own, and each method has one cutoff for them and the slab. Atoms count as bonded within 1.22 times the sum of their covalent radii plus 0.1 Å, and hollows of different stacking aren't told apart. Wavenumbers are with the slab held still, so by the reduced mass the stretch of a bond to one of its atoms is too low, by up to about half where that atom is much the lighter.", "search": "The learned potential PET-MAD relaxed 112 starts, which were made by docking it at random sites. It then tried 64 changes to the lowest. Another learned potential relaxed 144 more starts. DFT relaxed 4 of the proposed structures.", "known_errors": ["Against 9 binding energies of H, O and small molecules on Ru, Rh and Ir, derived from measurements, the mean absolute error was 0.33 eV (29% of the mean size) in rev-vdW-DF2, 0.49 (43%) in r²SCAN+rVV10, 0.33 (29%) in optB88-vdW and 0.29 (25%) in RPBE. In rev-vdW-DF2, all of them were too strong. RPBE's error is mostly that of NH₃ and two alkanes, which it binds too weakly or not at all. In rev-vdW-DF2, 7 differences between them of over 0.2 eV (0.61 on average) were 25% off, and 100% had the right sign. So rev-vdW-DF2 missed our pass mark (0.2 eV and 25%, with differences under 50% off and 85% right in sign). Trends between faces are barely tested. No measured case had a halogen, a precursor or a large ligand, or was on Mo or a compound.", "A random 75 early fragments were searched again, about three times as hard and from another seed. In rev-vdW-DF2 that found a state over 0.1 eV lower (3% of a mean formation energy) in 6 of them, by at most 0.8 eV. The larger ones among them had had about 50 to 65 starts on PET-MAD, where later ones have 112."], "first_starts_that_became_something_else_on_PET-MAD": {"SiClI* + I*": 4, "SiCl* + 2 I*": 3}, "formation_energy_eV": {"reaction": "HCl(g) + SiH4(g) + 2 HI(g) → SiClI2* + 3.5 H2(g)", "rev-vdW-DF2": -4.43, "r²SCAN+rVV10": -4.58, "optB88-vdW": -4.42, "RPBE": -2.89, "range": "1.69 eV, 41% of their mean size (0.16 eV without RPBE)", "signs": "agree"}, "in_rev-vdW-DF2": {"bonded": "Si to 1 Ru; I to 1 Ru (×2)", "bonds_to_the_slab_Å": {"Si2–Ru(s)": [2.32], "I3–Ru(s)": [2.83], "I4–Ru(s)": [2.8]}, "own_bonds_Å": {"Cl1–Si2": 2.08, "Si2–I3": 2.63, "Si2–I4": 2.75}, "bader_charge_e": 0.01, "bader_charges_e": {"Cl1": -0.73, "Si2": 1.29, "I3": -0.29, "I4": -0.26}, "work_function_eV": {"clean": 5.14, "with_it": 4.94}, "d_band_centre_of_the_bonded_atoms_when_clean_eV": -1.33, "largest_move_of_a_slab_atom_Å": 0.17, "wavenumbers_cm-1": "33 43 50 69 92 93 99 104 158 230 299 520", "poses_and_their_eV_above_it_on_the_structures_mesh": [["Si to 1 Ru; I to 1 Ru (×2)", 0.0], ["Cl to 1 Ru; Si to 1 Ru; I to 1 Ru", 0.32]], "structure_Å": "Cl1 0.00 0.00 3.88; Si2 -0.05 -1.22 2.19; I3 -1.89 -3.01 2.78; I4 2.23 -2.67 2.65; Ru(s) -0.42 -0.69 -0.04; Ru(s) -2.16 -3.07 -0.03; Ru(s) 2.92 -3.05 -0.04"}, "run_times": ["a search for a fragment's poses with the learned potential PET-MAD (68 atoms): 222 s on 16 vCPUs (AMD EPYC).", "relaxations with a learned potential, and not DFT (68 atoms): 14 s on one shared H100.", "rev-vdW-DF2 relaxation of a slab, 5 runs (64 to 68 atoms): 22 to 176 s each on 16 vCPUs (AMD EPYC, Intel Xeon).", "rev-vdW-DF2 single point on a slab, with a search for lower electronic states, 3 runs (64 to 68 atoms): 13 to 642 s each on 16 vCPUs (AMD EPYC, Intel Xeon).", "r²SCAN+rVV10 single point on a slab, with a search for lower electronic states, 2 runs (64 to 68 atoms): 57 to 70 s each on 16 vCPUs (AMD EPYC).", "optB88-vdW single point on a slab, with a search for lower electronic states, 2 runs (64 to 68 atoms): 25 to 104 s each on 16 vCPUs (AMD EPYC, Intel Xeon).", "RPBE single point on a slab, with a search for lower electronic states, 2 runs (64 to 68 atoms): 15 to 30 s each on 16 vCPUs (AMD EPYC).", "rev-vdW-DF2 force constants of an adsorbate by finite differences in the DFT code (68 atoms): 421 s on 16 vCPUs (Intel Xeon)."]}